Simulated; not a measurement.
{"material": "amorphous Ge₅₄Si₂₆Ti₂₀ oxide", "nominal_atomic_percent": {"Ge": 18.0, "O": 66.67, "Si": 8.67, "Ti": 6.67}, "how_its_cells_were_made": "The learned potential PET-MAD-S 1.6 cooled 6 melts of about 100 atoms (starting temperature 3500 to 4200 K) at 78 to 92 K/ps, with its pressure corrected to DFT's, to 45% of their starting temperature, and then to 300 K in a few ps. VASP, in r²SCAN+rVV10 without spin, then relaxed each glass's atoms and volume at 0 K. Springs kept the hot anions from pairing. So fast a quench leaves more disorder than a real glass has, and the composition may really crystallise or unmix.", "cell": "Number 4 of 6. One cell's values scatter about the glass's.", "atoms_in_the_cell": {"Ge": 18, "O": 68, "Si": 9, "Ti": 7}, "structure": {"method": "A learned potential's quench, last relaxed in r²SCAN+rVV10 by our DFT code.", "cubic_cell_side_angstrom": 11.494, "positions_angstrom": {"Ge": [[7.86, 7.66, 5.65], [3.25, 9.2, 10.34], [7.54, 2.72, 7.61], [1.86, 4.01, 6.59], [4.92, 7.96, 0.96], [5.25, 6.8, 9.67], [2.75, 4.14, 1.02], [2.57, 10.61, 7.37], [11.39, 4.38, 0.44], [1.19, 6.89, 5.91], [10.15, 6.05, 4.13], [9.48, 7.22, 9.85], [3.09, 1.33, 5.44], [0.94, 7.29, 9.12], [8.91, 6.06, 1.12], [4.79, 3.82, 9.77], [7.18, 1.74, 2.45], [5.61, 11.08, 0.78]], "O": [[2.75, 3.04, 5.46], [7.69, 1.78, 9.07], [9.54, 8.85, 9.24], [9.98, 6.48, 2.44], [9.02, 2.88, 6.72], [0.92, 10.34, 7.31], [4.13, 4.92, 1.64], [3.72, 9.59, 6.56], [7.24, 1.46, 4.16], [10.58, 1.76, 3.82], [9.71, 4.39, 4.44], [11.19, 3.38, 1.84], [6.64, 10.87, 8.43], [9.11, 6.06, 8.58], [9.47, 7.35, 5.09], [8.61, 7.28, 11.39], [5.98, 9.36, 0.9], [3.31, 8.27, 0.4], [7.66, 8.91, 6.83], [11.3, 10.62, 2.93], [11.21, 1.27, 6.2], [10.79, 10.0, 0.28], [2.36, 5.65, 6.37], [11.16, 6.86, 10.21], [10.71, 10.41, 5.48], [8.34, 11.14, 10.52], [10.63, 0.93, 1.23], [4.43, 0.48, 1.75], [6.94, 8.04, 4.22], [5.52, 6.64, 11.41], [3.94, 10.71, 11.18], [0.33, 6.23, 4.56], [4.78, 2.32, 8.94], [3.11, 4.0, 10.66], [4.36, 9.29, 3.96], [7.41, 5.46, 1.73], [9.79, 4.92, 0.1], [0.5, 3.76, 10.38], [5.14, 7.22, 2.51], [3.27, 10.59, 8.99], [1.65, 8.76, 9.73], [3.15, 0.78, 7.13], [1.37, 5.22, 0.97], [6.31, 2.12, 6.55], [4.42, 8.28, 9.35], [6.54, 11.07, 5.82], [7.41, 6.17, 6.44], [4.59, 7.32, 5.26], [5.94, 3.89, 11.06], [6.01, 2.99, 2.14], [2.03, 8.22, 5.15], [8.69, 2.5, 2.05], [1.5, 11.2, 1.07], [2.47, 2.52, 1.54], [7.1, 4.29, 8.24], [7.06, 0.25, 1.56], [1.9, 0.36, 4.62], [5.89, 0.5, 10.62], [8.86, 11.26, 7.19], [0.14, 3.93, 6.29], [6.8, 6.9, 8.93], [10.81, 11.42, 9.08], [2.93, 1.44, 10.61], [1.96, 5.9, 9.36], [4.67, 1.13, 4.74], [2.11, 3.5, 8.26], [4.61, 5.33, 8.94], [0.44, 7.39, 7.43]], "Si": [[10.24, 2.13, 2.24], [11.41, 11.0, 1.38], [7.6, 5.83, 8.01], [5.36, 7.95, 3.94], [6.18, 1.07, 5.32], [7.23, 0.34, 9.62], [1.81, 4.32, 9.61], [3.57, 8.64, 5.27], [7.46, 10.5, 7.04]], "Ti": [[2.87, 0.82, 0.89], [4.13, 0.67, 9.63], [0.04, 0.08, 4.47], [5.9, 4.54, 1.26], [10.75, 11.3, 7.16], [9.95, 10.36, 10.19], [10.33, 2.98, 5.51]]}}, "density": {"method": "The volume that VASP's r²SCAN+rVV10 gave after the learned potential's quench.", "known_error": "It was 4% from the measured density (root mean square) in 45 oxide glasses and dense films.", "g_per_cm3": 3.26}, "thermal_conductivity": {"method": "Calculated by the harmonic theory of Allen and Feldman, in r²SCAN+rVV10 without spin, by our plane-wave PAW DFT code. That relaxed the cell's atoms again at its volume, to 0.003 eV/Å, and found its force constants by perturbation theory, at 500 eV and Γ. They were interpolated to 4×4×4 wavevectors, with the long-ranged forces of the Born charges. A mode's diffusivity sums its couplings to the others by the heat flux, and we gave that sum's delta function a Gaussian's standard deviation of 1.2 meV, which is four spacings of the lower half of the modes. The modes have Bose–Einstein statistics, and the structure is frozen at every temperature. Anharmonicity, the long free paths of sound waves, any electrons' heat and a film's interfaces are left out.", "known_error": "It usually reads low, and it failed its check on films. For about 55 bulk oxide glasses at room temperature, it gave a median 0.8 of the measured value, and 0.65 to 1.1 for eight in ten. About a quarter of those were measured as diffusivities, which we multiplied by our own heat capacities. For 19 oxide and nitride films the median was 0.8 too, but that range was 0.5 to 1.6, and it predicted the changes between one laboratory's films no better than assuming none. In–Zn and In–Ga–Zn oxides read 0.45 to 0.75, and no oxide of Hf or Zr could be checked. Other temperatures are nearly unchecked, and the cold values can be much lower still, as Si₃N₄'s was at 100 K.", "at_300_k_w_per_m_k": 0.653, "along_x_y_and_z_at_300_k_w_per_m_k": [0.685, 0.593, 0.679], "by_temperature_w_per_m_k": {"100 K": 0.386, "150 K": 0.496, "200 K": 0.566, "250 K": 0.615, "300 K": 0.653, "400 K": 0.704, "500 K": 0.736, "600 K": 0.757}}, "dielectric_response": {"method": "Perturbation theory in r²SCAN+rVV10 by our DFT code, on a shifted 2×2×2 mesh, with the ions' part from the harmonic modes at Γ. One soft mode can dominate that part in a cell.", "known_error": "These weren't themselves checked against measurements. In 356 oxide cells both constants were a median 2% above those of a method in VASP, whose static constant erred by about 25% against measured oxides. That one was 1.6 to 1.8 times too high for five of nine films with much La or Zr, and only 0.4 to 0.6 of the four highest measured constants, those of Nb₂O₅, SrTa₂O₆, LaLuO₃ and a bismuth borate.", "electronic_dielectric_constant": 2.81, "static_dielectric_constant": 6.26, "mean_born_charges_e": {"Ge": 3.44, "O": -1.77, "Si": 3.4, "Ti": 4.0}}, "run_times": ["r²SCAN+rVV10 relaxation, perturbation theory with a field and Allen–Feldman sums in our DFT code (102 atoms): 680 s on 16 vCPUs (AMD EPYC)."]}